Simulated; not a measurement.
{"formula": "AgMg2GaTe4", "space_group": "I-42m", "property": "core-level binding energy in X-ray photoemission", "of": {"line": "Ga 2p3/2"}, "method": {"name": "HSE06 without the valence electrons' spin–orbit coupling, with a core electron taken out of one atom in a supercell of 64 atoms, and the valence electrons relaxed (ΔSCF)", "program": "dft", "known_error": "In our tests without moments, this calculation in HSE06 put 15 measured lines of elements past Ti too low by 0.4 to 2.8 eV, so only differences between one element's crystals should be set against measurements."}, "notes": ["The hole leaves the supercell charged. The DFT code adds 0.24 eV for its periodic images, with the electrons' permittivity of 6.6 to 6.8 that it gives in r²SCAN.", "Counted from the valence band's top, an energy tells as much of that top as of the atom's charge, and a spectrum that is counted from the Fermi level would lie higher.", "If the valence band's top is mainly of the p states of Te, spin–orbit coupling would raise it, and the energy with it, by tenths of an eV.", "The energies are the calculation's own, with no measured line to set their scale. In the supercell, the DFT code's search for a lower state of the electrons was off. Satellites, vibrations and surfaces are left out.", "The remaining notes are on the crystal's structure and ground state.", "r²SCAN+rVV10 puts Cu's and Ag's filled d levels too high, so such a compound's gap is typically 0.6 to 1.1 eV too narrow, and can close.", "With spin–orbit coupling a gap in r²SCAN+rVV10 is usually too narrow, so it needn't be nearer the real one than the gap without."], "values": {"binding_energy_from_the_valence_band_top_eV": 1113.85, "counted_from": "the valence band's top"}, "structure": {"cell": {"a": 6.403, "c": 12.398}, "sites": [["Ag", "2a", 0, 0, 0], ["Mg", "4d", 0, 0.5, 0.25], ["Ga", "2b", 0, 0, 0.5], ["Te", "8i", 0.2383, 0.2383, 0.3792]], "relaxed_in": "r²SCAN+rVV10", "starting_structure": "a calculated one from the Alexandria database"}, "ground_state": {"method": "r²SCAN+rVV10", "program": "dft", "energy_above_hull_meV_per_atom": 15, "magnetic_order": "none"}, "notes_on_the_results": {"notes": ["The same calculation in plain r²SCAN gives 1119.50 eV. Part of that difference is the core's own, and alike in all of the element's crystals."]}, "run_times": {"this_property": ["HSE06 single point (8 atoms, 72 k-points): 20 s on 16 vCPUs (AMD EPYC).", "r²SCAN DFPT permittivity and Born charges with their ground state (8 atoms, 75 k-points, 7×7×7 k-mesh for the density and further k-points of its own for the field's response): 52 s on 16 vCPUs (Intel Xeon).", "pydefect, image-charge correction: 2 s on 4 vCPUs (Intel Xeon).", "HSE06 ΔSCF core-level binding energy from a ground state and a spin-polarised core-hole run (64 atoms, 9 k-points): 97 min on 32 vCPUs (Intel Xeon).", "r²SCAN+rVV10 single point (8 atoms, 72 k-points): 12 s on 4 vCPUs (AMD EPYC).", "r²SCAN single point (8 atoms, 72 k-points): 8 s on 4 vCPUs (AMD EPYC).", "r²SCAN ΔSCF core-level binding energy from a ground state and a spin-polarised core-hole run (64 atoms, 9 k-points): 3.6 min on 16 vCPUs (AMD EPYC).", "Together these used 53 vCPU-hours."]}}